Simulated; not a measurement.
{"formula": "NaBe2GaCl6", "space_group": "C2/c", "property": "band gap", "method": {"name": "HSE06, without phonons or spin–orbit coupling, but for the values that name the coupling", "program": "dft"}, "notes": ["HSE06's band edges were sought on its k-mesh, at points where the ground state's bands lie at or near their edges, and where its own levels pointed to a narrower gap. So a place that symmetry doesn't fix is usually taken from those bands, and is only rough.", "Coordinates of k are in the reciprocal axes of the conventional cell."], "structure": {"cell": {"a": 12.505, "b": 11.507, "c": 6.54, "beta": 105.52}, "sites": [["Na", "4e", 0, 0.1045, 0.25], ["Be", "8f", 0.2136, 0.4138, 0.2533], ["Ga", "4e", 0, 0.6959, 0.25], ["Cl", "8f", 0.1213, 0.0852, 0.6653], ["Cl", "8f", 0.1509, 0.2575, 0.1694], ["Cl", "8f", 0.1485, 0.4688, 0.504]], "relaxed_in": "r²SCAN", "starting_structure": "a calculated one from the Alexandria database"}, "values": {"band_gap_eV": 5.32, "gap_type": "indirect", "valence_top_at": "near k = (0, 0.79, 0)", "conduction_bottom_at": "near k = (0.48, 0, −0.12)", "least_direct_gap_eV": 5.36, "least_direct_gap_at": "zone-boundary point k = (1, 0, 0)", "band_gap_with_spin_orbit_eV": 5.31}, "ground_state": {"method": "r²SCAN", "program": "dft", "energy_above_hull_meV_per_atom": 63, "band_gap_eV": 4.64, "magnetic_order": "none"}, "notes_on_the_results": {"notes": ["The gap with spin–orbit coupling is HSE06's, less the 0.01 eV that the coupling takes from the gap in r²SCAN on this structure."], "on_the_method": {"known_error": "In our tests on ten ionic halides to which it gave 4 to 6 eV, HSE06 was 1.1 to 2.6 eV narrower than the measured band gap."}}, "run_times": {"this_property": ["HSE06 single point with band energies (20 atoms, 12 k-points, bands at 6 k-points): 38 s on 16 vCPUs (Intel Xeon).", "r²SCAN+SOC single point with band energies (20 atoms, 24 k-points, with a search for the band edges over many further k-points): 9 s on 16 vCPUs (AMD EPYC).", "Together these used 13 vCPU-minutes.", "Of these, the runs added for a study of the band edges with spin–orbit coupling (methods run: r²SCAN+SOC) used 2.4 vCPU-minutes.", "A calculation may also rest on runs that weren't added for it."]}}